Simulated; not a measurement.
{"formula": "C10H6CuN4O4", "space_group": "P2_1/c", "property": "band gap", "method": {"name": "HSE06, without phonons or spin–orbit coupling", "program": "dft", "known_error": "In our tests on nine magnetic oxides of copper, HSE06's gap was always wider than the measured one, by 1.4 eV on average."}, "notes": ["The least direct gap is taken within one spin.", "Excitations within a partly filled d shell can absorb light far below this gap.", "Coordinates of k are in the reciprocal axes of the conventional cell.", "The remaining notes are on the crystal's structure and ground state.", "r²SCAN binds monovalent Cu in oxides too weakly against divalent Cu and the metal, by about 0.1 eV for each Cu atom in our test against measurement. So it makes Cu₂O unstable against CuO and Cu, though the real one is stable.", "r²SCAN+rVV10 can choose the wrong magnetic order, or give one to a crystal that really has none."], "caution": "The crystal's structure or ground state is in some doubt; see the notes after the results.", "values": {"band_gap_eV": 3.66, "gap_type": "indirect", "valence_top_at": "zone-boundary point k = (0.5, 0, 0)", "conduction_bottom_at": "Γ", "least_direct_gap_eV": 3.74, "least_direct_gap_at": "Γ", "sizes_of_the_largest_moments_within_atomic_spheres_μB": {"Cu": 0.73}}, "structure": {"cell": {"a": 5.112, "b": 13.039, "c": 7.338, "beta": 91.19}, "sites": [["Cu", "2a", 0, 0, 0], ["C", "4e", 0.0174, 0.2274, 0.0474], ["C", "4e", 0.0842, 0.6762, 0.9904], ["C", "4e", 0.3241, 0.6714, 0.0825], ["C", "4e", 0.3344, 0.6559, 0.607], ["C", "4e", 0.4525, 0.5572, 0.6798], ["O", "4e", 0.3065, 0.0221, 0.157], ["O", "4e", 0.3289, 0.0574, 0.7467], ["N", "4e", 0.1093, 0.6438, 0.5122], ["N", "4e", 0.4498, 0.7446, 0.6417], ["H", "4e", -0.0202, 0.6082, 0.9455], ["H", "4e", 0.1967, 0.2163, 0.1267], ["H", "4e", 0.4168, 0.5985, 0.1128]], "relaxed_in": "r²SCAN+rVV10", "starting_structure": "a measured one from the Crystallography Open Database"}, "ground_state": {"method": "r²SCAN+rVV10", "program": "dft", "energy_above_hull_meV_per_atom": 232, "band_gap_eV": 1.74, "magnetic_order": "ferromagnetic", "kind_of_order_is_decided_in_this_method": false}, "notes_on_the_results": {"notes": ["Both edges belong to the majority spin.", "The remaining notes are on the crystal's structure and ground state.", "Its volume ends 6% smaller than in the measured structure from which it began. The calculation leaves out thermal and zero-point expansion.", "The magnetic order is undecided, since the lowest states are too close to rank with confidence."]}, "run_times": {"this_property": ["HSE06 single point with band energies (50 atoms, 18 k-points, bands at 7 k-points, spin-polarised): 61 s on 16 vCPUs (AMD EPYC)."]}}